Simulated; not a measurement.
{"formula": "CdAs2", "space_group": "I4_122", "property": "point defect", "of": {"defect": "As vacancy"}, "method": {"name": "r²SCAN+rVV10 supercell at one k-point, searched from several starting structures in PBEsol, corrected for its size, and set against HSE06's band edges", "program": "VASP 6.6.1, with our DFT code for the band edges and the permittivity, and pydefect 0.10.1 for the correction", "known_error": "This sort of defect wasn't checked systematically, but donors' levels deeper than 0.1 eV were 0.4 eV from measured ones on average, and anion vacancies' 0.6 eV; formation energies were 0.5 eV off for Schottky and Frenkel pairs, nearly all in halides, and a like calculation of neutral oxygen vacancies was 0.8 eV off."}, "notes": ["Charges from +3 to −1 were calculated, in a supercell of 48 atoms whose images lie 11.3 Å apart. There, at one mean-value k-point, away from Γ, VASP relaxed 14 defect structures with PBEsol, and then, with r²SCAN+rVV10, the best at each charge that the defect held. A relaxation stops, often at its first step in the second functional, once it is predicted to gain under 4 meV more in the first or 8 meV in the second, and that gain is counted. One that runs out of steps may have up to 50 meV left. The size correction (after Kumagai and Oba) uses a static permittivity of 17.2 to 18.6 by axis."], "caution": "The crystal's structure or ground state is in some doubt; see the notes after the results.", "structure": {"cell": {"a": 7.981, "c": 4.691}, "sites": [["Cd", "4a", 0, 0, 0], ["As", "8f", 0.4396, 0.25, 0.125]], "relaxed_in": "r²SCAN+rVV10", "starting_structure": "a calculated one from the Materials Project"}, "values": {"host_band_gap_eV": 0.93, "stable_charges": [1, 0], "transition_levels": [{"charges": "+1/0", "above_valence_band_eV": 0.92, "below_conduction_band_eV": 0.01, "kind": "shallow donor"}], "formation_energy_with_fermi_level_at_valence_band_top_eV": {"+1": 0.86, "0": 1.78, "-1": 2.99}, "formation_energy_with_fermi_level_in_mid_gap_eV": 1.32, "growth_for_these_energies": {"favours_the_defect": "most", "chemical_potentials_from_elements_at_0_K_eV": {"As": -0.1}, "in_equilibrium_with": ["solid CdAs from the Materials Project"]}, "opposite_growth": {"chemical_potentials_from_elements_at_0_K_eV": {"As": 0.0}, "in_equilibrium_with": ["elemental As"], "adds_to_formation_energy_eV": 0.1}}, "ground_state": {"method": "r²SCAN+rVV10", "program": "our DFT code", "energy_above_hull_meV_per_atom": 0, "magnetic_order": "none"}, "notes_on_the_results": {"notes": ["Aligned by the mean electrostatic potential, HSE06's valence-band top lies 0.16 eV below r²SCAN+rVV10's, and its conduction-band bottom 0.16 eV above r²SCAN+rVV10's, whose gap is 0.62 eV with the supercell's settings. Unless it is said below, a deep level stays put while those edges move, so its depth changes by that edge's shift.", "The level (+1/0) is shallow: no deeper state of its electron was found by a search that began in PBEsol, and a hydrogen-like model with a calculated band mass of 0.23 free-electron masses binds it by under 0.01 eV. No negative state was found to be stable in the gap (though the crossing (+1/−1) lies only 0.13 eV inside the conduction band).", "At a charge of +1, its 2 nearest As (at first 2.44 Å away) move about 0.6 Å inwards, and its 2 nearest Cd (at first 2.70 Å away) move about 0.45 Å outwards.", "At a charge of −1 it or the atoms near it can rearrange, but the best such structure that was found misses being stable by 0.28 eV where it comes nearest: its 2 nearest As (at first 2.44 Å away) move about 0.45 Å inwards, and its 2 nearest Cd (at first 2.70 Å away) move about 0.35 Å outwards.", "The remaining notes are on the crystal's structure and ground state.", "At its size, the gap in r²SCAN+rVV10 is typically 20 to 40% too narrow, by our tests, and can be under half the real one."]}, "run_times": {"this_property": ["Our DFT code, r²SCAN single point, 2 runs (6 atoms): 3 s (81 k-points) and 14 s (256 k-points) on 4 vCPUs (AMD EPYC).", "Our DFT code, r²SCAN single point with band energies, 3 runs (6 atoms): from 12 s (160 k-points, bands at 6 k-points) to 20 s (160 k-points, bands at 84 k-points) on 4 vCPUs (AMD EPYC), summing to 46 s.", "Our DFT code, HSE06 single point with band energies (6 atoms, 6×6×6 k-mesh, bands at 3 k-points): 85 s on 16 vCPUs (AMD EPYC).", "Our DFT code, r²SCAN DFPT Γ-point phonons, permittivity and Born charges with their ground state (6 atoms, 160 k-points, 1,215-point k-mesh for the density and further k-points of its own for the field's response): 59 s on 16 vCPUs (AMD EPYC).", "pydefect, finite-size charge corrections, 13 runs: 2 s each on 4 vCPUs (Intel Xeon), summing to 26 s.", "Its runs, timed or not, include those on the perfect crystal, and any on an element, but not those behind its hull of competing phases."]}}